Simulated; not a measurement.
{"formula": "Ag3PuI2Cl6", "space_group": "C2/m", "property": "band gap", "method": {"name": "HSE06, without phonons or spin–orbit coupling", "program": "dft", "known_error": "In our tests HSE06 left no gap in two magnets that are measured to have one of about 1 eV or more."}, "notes": ["The calculation keeps the crystal's symmetry, so it could miss a gap that needs orbitals or charges to order, or atoms to pair.", "The remaining notes are on the crystal's structure and ground state.", "A partly filled 5f shell has several states in r²SCAN, and a calculation can end in one that is up to 0.1 eV per atom above the lowest, with another gap and another ranking of the magnetic orders.", "r²SCAN puts the filled 5f levels of plutonium too high and the empty ones too low, which can close a gap.", "Without a U, r²SCAN+rVV10 can turn an insulating oxide or halide with moments into a metal.", "r²SCAN+rVV10 can give a metal moments that are too large, or that the real one lacks, and can choose the wrong order."], "caution": "The crystal's structure or ground state is in some doubt; see the notes after the results.", "structure": {"cell": {"a": 13.915, "b": 7.766, "c": 6.12, "beta": 91.76}, "sites": [["Ag", "2a", 0, 0, 0], ["Ag", "4f", 0.25, 0.25, 0.5], ["Pu", "2d", 0, 0.5, 0.5], ["I", "4i", 0.1806, 0, 0.2104], ["Cl", "4i", 0.3514, 0, 0.7489], ["Cl", "8j", 0.0785, 0.2514, 0.7357]], "relaxed_in": "r²SCAN+rVV10", "starting_structure": "a calculated one from the Alexandria database"}, "values": {"band_gap_eV": 0.0}, "ground_state": {"method": "r²SCAN+rVV10", "program": "dft", "energy_above_hull_meV_per_atom": 54, "band_gap_eV": 0.0, "band_gap_with_spin_orbit_eV": 0.0, "magnetic_order": "antiferromagnetic", "kind_of_order_is_decided_in_this_method": false}, "notes_on_the_results": {"notes": ["The remaining notes are on the crystal's structure and ground state.", "The ground state's moments on plutonium are the spins alone, without the orbital moments that spin–orbit coupling brings. The real moments on plutonium, and their order, may be quite different, or they may vanish.", "The magnetic order is undecided, since the lowest states are too close to rank with confidence."]}, "run_times": {"this_property": ["HSE06 single point with band energies, 2 runs (24 atoms, 24 k-points, bands at 8 k-points, spin-polarised): 53 to 70 min each on 32 vCPUs (Intel Xeon).", "PBEsol+U single point, 3 runs (24 atoms, 4 k-points, spin-polarised): 30 to 89 s each on 4 vCPUs (Intel Xeon), summing to 2.5 min.", "PBEsol+U single point (24 atoms, 4 k-points, spin-polarised): 1.8 min on 16 vCPUs (Intel Xeon).", "PBEsol+U search for the lowest filling of the orbitals (24 atoms, 4 k-points, spin-polarised, light settings): 4.5 min on 4 vCPUs (Intel Xeon).", "Together these used 66 vCPU-hours."]}}